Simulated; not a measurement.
{"formula": "Ca2Al2O5", "space_group": "Ima2", "property": "point defect", "of": {"defect": "Al on Ca's site"}, "method": {"name": "HSE06 supercell at one k-point, with the atoms relaxed from where r²SCAN left them after a search in PBEsol, and corrected for its size, with r²SCAN's changes of energy in a larger supercell of 216 atoms", "program": "VASP 6.6.1, with our DFT code for the band gap and the permittivities, and pydefect 0.10.1 for the correction", "known_error": "This sort of defect wasn't checked systematically, but donors' levels deeper than 0.1 eV were 0.3 eV from measured ones on average, and anion vacancies' 0.5 eV; those tests had no larger supercell and no relaxation in the hybrid."}, "notes": ["Charges from +1 to −1 were calculated, in a supercell of 90 atoms whose images lie 11.0 Å apart. There, at one mean-value k-point, away from Γ, VASP relaxed 23 defect structures with PBEsol, and then, with r²SCAN, the best at each charge that the defect held. A relaxation stops, often at its first step in the second functional, once it is predicted to gain under 4 meV more in the first or 8 meV in the second, and that gain is counted. One that runs out of steps may have up to 50 meV left. The size correction (after Kumagai and Oba) uses a static permittivity of 9.8 to 14.3 by axis.", "Only the nearest neighbours are listed, so longer bonds may be left out.", "The remaining notes are on the crystal's structure and ground state.", "The measured crystal that matches it was made under high pressure, and may be only metastable at normal pressure.", "The gap in r²SCAN is typically 20 to 30% too narrow, by our tests."], "caution": "Some of these results are doubtful; see the notes after them.", "values": {"host_band_gap_eV": 5.35, "stable_charges": null, "transition_levels": [{"charges": "+1/-1", "above_valence_band_eV": null, "below_conduction_band_eV": null}]}, "structure": {"cell": {"a": 14.374, "b": 5.404, "c": 5.228}, "sites": [["Ca", "8c", 0.1074, 0.0245, 0], ["Al", "4a", 0, 0, 0.4936], ["Al", "4b", 0.25, 0.5744, 0.0427], ["O", "4b", 0.25, 0.6365, 0.3791], ["O", "8c", 0.0104, 0.7477, 0.2447], ["O", "8c", 0.1412, 0.0562, 0.4792]], "relaxed_in": "r²SCAN", "starting_structure": "a measured one from the Crystallography Open Database"}, "ground_state": {"method": "r²SCAN", "program": "our DFT code", "energy_above_hull_meV_per_atom": 0, "magnetic_order": "none"}, "notes_on_the_results": {"notes": ["VASP then relaxed the perfect cell and four of the defect's structures in HSE06, on the same lattice. The perfect cell's atoms moved by up to 0.01 Å, which gained 0.01 eV, and the defect's structures were given the same moves beforehand. The valence-band top is the perfect cell's highest level, moved by r²SCAN's step from its k-point to the true top. The gap of 5.35 eV is HSE06's by our DFT code on r²SCAN's structure, plus the 0.05 eV by which relaxing widened it at the cell's k-point.", "With r²SCAN, VASP also relaxed the states that are stable or nearly so in a larger supercell, of 216 atoms whose images lie 14.4 Å apart, and corrected them likewise. That changed their energies by −0.05 eV at +1, +0.06 eV at 0 and +0.10 eV at −1. HSE06 wasn't run in that cell, and its energies at those charges are given the same changes. A still larger cell might move a level by up to as much again, either way.", "As the Fermi level rises through the gap, the defect's charge seems to go from +1 to −1. (+1/−1) isn't settled: at a charge of 0, the study in r²SCAN, with self-interaction taken out, traps its electron, and the hybrid binds it less than that study does, and by under 0.6 eV if at all, starting from a structure from that study. Whatever that state's energy, the charges +1 and −1 cross 4.72 eV above the valence-band top and 0.63 eV below the conduction-band bottom, so the donor level is at least that deep. The charge of −1 may not be stable at all, since the state at a charge of 0 may lie lower.", "Counting from the valence-band top, the study from r²SCAN's energies, in HSE06's gap of 5.30 eV on r²SCAN's structure, has (+1/0) at 4.51 eV; (0/−1) unsettled at 5.02 eV. That study's energy at a charge of 0 isn't plain r²SCAN's, whose self-interaction tends to spread a carrier. The trapped electron's energy is taken from its orbital, as calculated in the same structure without that carrier. Not all of that study's levels are settled.", "At a charge of +1, it has 5 O at 1.82 to 2.03 Å, where Ca had 8 O at 2.31 to 2.77 Å (of which 3 O are now 2.81 to 3.45 Å away), and lies 0.6 Å off the site. At a charge of −1, it has 3 O at 1.93 to 1.98 Å, where Ca had 8 O at 2.31 to 2.77 Å (of which 5 O are now 2.65 to 3.56 Å away), and lies 0.9 Å off the site, and one O atom has moved 0.7 Å away from the defect's site.", "The defect's own relaxation in HSE06 gained 0.02 eV at +1 and 0.02 eV at −1. With self-interaction taken out, the study in r²SCAN traps an electron 0.79 eV from the conduction-band bottom, at a charge of 0. Methods can differ by half an eV or more on such a carrier, even on one structure.", "These further numbers aren't settled. A state at a charge of 0 isn't counted, since a carrier is bound less than in r²SCAN with its self-interaction taken out. If it is counted, then by HSE06's own states, at +1, 0 and −1, the metastable (+1/0) lies 0.35 eV below the conduction-band bottom.", "HSE06 often makes so wide a gap too narrow, by a few tenths of an eV or, in the widest, by over 2 eV, so levels may lie further from one edge or both than is given, and one just inside the true gap may be missed."]}, "run_times": {"this_property": ["Our DFT code, r²SCAN single point (18 atoms, 72 k-points): 12 s on 4 vCPUs (AMD EPYC).", "Our DFT code, HSE06 single point with band energies (18 atoms, 32 k-points, bands at 2 k-points): 44 s on 16 vCPUs (AMD EPYC).", "Our DFT code, r²SCAN single point with band energies (18 atoms, 128 k-points, bands at 4 k-points): 16 s on 4 vCPUs (AMD EPYC).", "Our DFT code, r²SCAN DFPT Γ-point phonons, permittivity and Born charges with their ground state (18 atoms, 72 k-points, further k-points of its own for the field's response): 36 s on 16 vCPUs (AMD EPYC).", "pydefect, finite-size charge corrections, 30 runs: 2 to 4 s each on 4 vCPUs (AMD EPYC), summing to 80 s.", "Its runs, timed or not, include those on the perfect crystal, and the semilocal search for the defect's structures."]}}